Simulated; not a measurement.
{"formula": "La3SbO3", "space_group": "C2/m", "property": "point defect", "of": {"defect": "interstitial H"}, "method": {"name": "r²SCAN supercell at one k-point, searched from several starting structures in PBEsol, corrected for its size, and set against HSE06's band edges", "program": "VASP 6.6.1, with our DFT code for the band edges and the permittivity, and pydefect 0.10.1 for the correction"}, "notes": ["Charges from +1 to −3 were calculated, in a supercell of 70 atoms whose images lie 12.4 Å apart. There, at one mean-value k-point, away from Γ, VASP relaxed 21 defect structures with PBEsol, and then, with r²SCAN, the best at each charge that the defect held. A relaxation stops, often at its first step in the second functional, once it is predicted to gain under 4 meV more in the first or 8 meV in the second, and that gain is counted. One that runs out of steps may have up to 50 meV left. The size correction (after Kumagai and Oba) uses a static permittivity of 23 to 31 by axis.", "The band edges are HSE06's, by our DFT code, 1.3 eV apart. Aligned by the mean electrostatic potential, HSE06's valence-band top lies 0.09 eV below r²SCAN's, and its conduction-band bottom 0.21 eV above r²SCAN's, whose gap is 0.99 eV with the supercell's settings. These values leave out spin–orbit coupling, which narrows the ground state's gap by 0.03 eV. Unless it is said below, a deep level stays put while those edges move, so its depth changes by that edge's shift.", "Each charge's spin was chosen at a k-point that splits degenerate levels, and in PBEsol unless another came close there, so a higher one may be the true one. Only its likeliest places were calculated, so a lower one may have been missed. Only the nearest neighbours are listed, so longer bonds may be left out."], "caution": "Some of these results are doubtful; see the notes after them.", "structure": {"cell": {"a": 13.893, "b": 4.123, "c": 12.379, "beta": 118.66}, "sites": [["La", "4i", 0.1192, 0, 0.4442], ["La", "4i", 0.1279, 0, 0.8989], ["La", "4i", 0.3462, 0, 0.7933], ["Sb", "4i", 0.377, 0, 0.317], ["O", "4i", 0.064, 0, 0.2024], ["O", "4i", 0.3104, 0, 0.589], ["O", "4i", 0.3392, 0, 0.9883]], "relaxed_in": "r²SCAN", "starting_structure": "a measured one from the Crystallography Open Database"}, "values": {"stable_charges": null, "transition_levels": null, "formation_energy_with_fermi_level_at_valence_band_top_eV": null, "formation_energy_with_fermi_level_in_mid_gap_eV": null}, "ground_state": {"method": "r²SCAN", "program": "our DFT code", "energy_above_hull_meV_per_atom": 0, "magnetic_order": "none"}, "notes_on_the_results": {"notes": ["The defect's levels aren't settled, since at a charge of 0 a run didn't finish or didn't settle.", "The study goes on without counting those runs of the defect, so none of the numbers below is settled. That leaves no calculated state at a charge of 0, though one there may be stable. It may lie far lower, so any formation energy below may be far too high, and any charge beyond those that were calculated is a guess. As the Fermi level rises through the gap, the defect's charge goes from 0 to −1, then −2, then −3. (0/−1) isn't settled: at a charge of 0, a state that holds its hole may be missing. (−1/−2) lies 0.84 eV above the valence-band top and 0.46 eV below the conduction-band bottom. (−2/−3) lies 1.00 eV above the valence-band top and 0.30 eV below the conduction-band bottom. It isn't known whether the defect can turn positive.", "At a charge of −1, it has 4 La at 2.57 to 2.65 Å and 4 O at 2.63 to 2.74 Å. At a charge of −2, with one unpaired electron and 80% of the atoms' spin on six La and two O, it has 4 La at 2.59 to 2.64 Å and 4 O at 2.63 to 2.74 Å. At a charge of −3, with two unpaired electrons, it has 3 La at 2.50 to 3.04 Å and 4 O at 2.54 to 3.03 Å.", "Formation energy, not settled: −0.23 eV with the Fermi level in mid-gap (0.41 eV or less at the valence-band top and −1.64 eV at the conduction-band bottom), under the conditions of growth that favour the defect most, with a chemical potential, counted from the element at 0 K, of −0.71 eV for H, in equilibrium with H₂ gas at 1000 K and 1 bar. Steam and other gaseous compounds are counted only as solids at 0 K, so in a crystal that hydrogen reduces easily the true energy is higher. Where the energy is below zero, the defect would form until it had moved the Fermi level. From H₂ gas at 1000 K and 1 bar, whatever else that would form, H⁺ costs 1.27 eV with the Fermi level at the valence-band top.", "At a charge of −2 the defect can capture a hole from the valence-band top, which frees 0.84 eV. Its luminescence isn't settled, since its levels aren't, so these numbers are only for information. The atoms then move, by 2.9 amu^½ Å in mass-weighted distance, and give 0.77 eV to phonons, so the emission peaks at 0.06 eV. Of that relaxation, 0.14 eV is the correction for the cell's size, mostly for the ions' polarisation beyond it. The motion and its forces are only those within the cell. By the forces that set off that motion, the phonons' mean energy is 34 meV, and so the Huang–Rhys factor is 22. That makes the band 0.38 eV wide at half its height in the cold, and 0.50 eV at 300 K. The two states' parabolas cross 0.00 eV up, which is the classical barrier to capture without light. Any error in HSE06's gap passes into these energies.", "At a charge of 0 at least one starting structure didn't settle, or rearranged the whole cell, and is left out. The spin isn't settled, since with no unpaired electrons the charge of −3 lies only about 0.08 eV higher than with two. Much of the conduction-band bottom lies on La, whose 4f levels r²SCAN misplaces, so the defect's levels are less sure than usual. That near the conduction-band bottom, and at so high a charge, (−2/−3) may not lie in the gap at all, given the error of the correction for the cell's size.", "These further numbers aren't settled. With a calculated band mass of 0.39 free-electron masses, a hydrogen-like model would bind the hole at a charge of 0 by under 0.01 eV.", "The remaining notes are on the crystal's structure and ground state.", "At its size, the gap in r²SCAN is typically 20 to 40% too narrow, by our tests, and can be under half the real one."], "on_the_method": {"known_error": "This sort of defect wasn't checked systematically, but donors' levels deeper than 0.1 eV were 0.4 eV from measured ones on average, and anion vacancies' 0.6 eV; formation energies were 0.5 eV off for Schottky and Frenkel pairs, nearly all in halides, and a like calculation of neutral oxygen vacancies was 0.8 eV off."}}, "run_times": {"this_property": ["Our DFT code, HSE06 single point with band energies (14 atoms, 54 k-points, bands at 4 k-points): 6.5 min on 16 vCPUs (AMD EPYC).", "Our DFT code, r²SCAN single point with band energies (14 atoms, 100 k-points, bands at 4 k-points): 23 s on 4 vCPUs (AMD EPYC).", "Our DFT code, r²SCAN DFPT Γ-point phonons, permittivity and Born charges with their ground state (14 atoms, 80 k-points, 405-point k-mesh for the density and further k-points of its own for the field's response): 3.0 min on 16 vCPUs (AMD EPYC).", "pydefect, finite-size charge corrections, 26 runs: 2 to 3 s each on 4 vCPUs, summing to 60 s.", "Its runs, timed or not, include those on the perfect crystal, and any on an element, but not those behind its hull of competing phases."]}}